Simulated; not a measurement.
{"formula": "BiZn2SbO6", "space_group": "R3", "property": "Raman spectrum", "method": {"name": "harmonic modes at Γ, from force constants, Born charges and Raman tensors by perturbation theory in r²SCAN, with Placzek's formula for a powder's areas at 532 nm and 300 K, off resonance", "program": "The DFT code, with our own scripts for the modes, their symmetries and their areas", "known_error": "In our tests on 40 insulators, half of 110 measured Raman lines were met within 1.4%, and nine in ten within 7%; the line of largest area was the one that is measured strongest in 8 of 10 crystals (whose spectra we took from memory), and no efficiency was set against a measured one."}, "notes": ["Strongest means of largest area. Widths aren't calculated, and a narrow line may stand taller.", "Only a few kinds of bond are examined in naming a mode's motion, so it may also stretch others.", "The vibrations are calculated without spin–orbit coupling, which can shift them with such heavy atoms.", "Stability away from Γ wasn't calculated.", "The remaining notes are on the crystal's structure and ground state.", "With spin–orbit coupling a gap in r²SCAN is usually too narrow, so it needn't be nearer the real one than the gap without."], "caution": "Some of these results are doubtful; see the notes after them.", "values": {"lines_allowed_by_symmetry": 18, "strongest_line_cm-1": 105, "strongest_line_percent_of_area": 14, "strongest_line_efficiency_1e-9_per_cm_per_sr": 180, "total_efficiency_1e-9_per_cm_per_sr": 1200, "lines": [{"frequency_cm-1": 58, "symmetry": "A", "area_percent_of_strongest": 72, "kinetic_energy_and_motion": "Zn 56%, O 22%, Sb 18%"}, {"frequency_cm-1": 105, "symmetry": "A", "area_percent_of_strongest": 100, "kinetic_energy_and_motion": "Zn 60%, Sb 16%"}, {"frequency_cm-1": 109, "symmetry": "E", "area_percent_of_strongest": 70, "kinetic_energy_and_motion": "Bi 53%, Zn 28%"}, {"frequency_cm-1": 144, "symmetry": "E", "area_percent_of_strongest": 29, "kinetic_energy_and_motion": "O 65%, Zn 27%"}, {"frequency_cm-1": 146, "symmetry": "A", "area_percent_of_strongest": 93, "kinetic_energy_and_motion": "Zn 51%, Bi 38%"}, {"frequency_cm-1": 192, "symmetry": "E", "area_percent_of_strongest": 20, "kinetic_energy_and_motion": "O 52%, Zn 42%; stretches Zn–O"}, {"frequency_cm-1": 252, "symmetry": "E", "area_percent_of_strongest": 22, "kinetic_energy_and_motion": "O 59%, Zn 33%"}, {"frequency_cm-1": 276, "symmetry": "E", "area_percent_of_strongest": 5, "kinetic_energy_and_motion": "Sb 40%, Zn 30%, O 29%"}, {"frequency_cm-1": 312, "symmetry": "A", "area_percent_of_strongest": 30, "kinetic_energy_and_motion": "O 76%, Sb 17%"}, {"frequency_cm-1": 340, "symmetry": "A", "area_percent_of_strongest": 8, "kinetic_energy_and_motion": "O 81%; stretches Zn–O"}, {"frequency_cm-1": 416, "symmetry": "E", "area_percent_of_strongest": 20, "kinetic_energy_and_motion": "O 82%; stretches Zn–O"}, {"frequency_cm-1": 453, "symmetry": "A", "area_percent_of_strongest": 82, "kinetic_energy_and_motion": "O 93%"}, {"frequency_cm-1": 483, "symmetry": "E", "area_percent_of_strongest": 46, "kinetic_energy_and_motion": "O 92%; stretches Zn–O and Sb–O"}, {"frequency_cm-1": 490, "symmetry": "A", "area_percent_of_strongest": 40, "kinetic_energy_and_motion": "O 99%; stretches Zn–O"}, {"frequency_cm-1": 537, "symmetry": "E", "area_percent_of_strongest": 12, "kinetic_energy_and_motion": "O 99%; stretches Sb–O"}, {"frequency_cm-1": 576, "symmetry": "A", "area_percent_of_strongest": 2, "kinetic_energy_and_motion": "O 95%; stretches Sb–O and Zn–O"}, {"frequency_cm-1": 594, "symmetry": "E", "area_percent_of_strongest": 3, "kinetic_energy_and_motion": "O 94%; stretches Sb–O and Zn–O"}, {"frequency_cm-1": 671, "symmetry": "A", "area_percent_of_strongest": 43, "kinetic_energy_and_motion": "O 100%; stretches Sb–O"}], "optical_modes_by_where_symmetry_allows_them": {"Raman and infrared": "9A + 9E"}, "mean_electronic_permittivity": 4.59}, "structure": {"cell": {"a": 5.329, "c": 16.085}, "sites": [["Bi", "3a", 0, 0, 0], ["Zn", "3a", 0, 0, 0.2034], ["Zn", "3a", 0, 0, 0.79], ["Sb", "3a", 0, 0, 0.5177], ["O", "9b", 0.0012, 0.6907, 0.5876], ["O", "9b", 0.0294, 0.3424, 0.1171]], "relaxed_in": "r²SCAN", "starting_structure": "a calculated one from the Alexandria database"}, "ground_state": {"method": "r²SCAN", "program": "dft", "energy_above_hull_meV_per_atom": 60, "magnetic_order": "none"}, "notes_on_the_results": {"notes": ["The line at 146 cm⁻¹ is 93% as strong as the strongest, so a small error could make them change places.", "In the vibration at 105 cm⁻¹, with the largest move of an atom taken as 0.1 Å, the first-order changes of length include −0.04 to +0.09 Å for Zn–O (1.91 to 2.24 Å long, and changing most at 2.24) and −0.06 to +0.03 Å for Bi–O (2.23 to 2.57 Å long, and changing most at 2.57).", "For the three strongest lines, the sites with at least 15% of the kinetic energy are: Zn1 (40%), Zn2 (20%) and Sb (16%) in the A line at 105 cm⁻¹; Zn1 (40%) and Bi (38%) in the A line at 146 cm⁻¹; O2 (81%) in the A line at 453 cm⁻¹. An element's sites are numbered in the structure's order.", "Polar modes are given at their transverse frequencies, with only the Raman area that is scattered within about 15 cm⁻¹ of those. Their longitudinal and oblique waves scatter at other frequencies, up to 683 cm⁻¹, and are left out of the lines, the total and the shares.", "The remaining notes are on the crystal's structure and ground state.", "Without spin–orbit coupling, a wide gap in r²SCAN of an oxide of Bi is typically within about 10% of the measured edge of absorption."]}, "run_times": {"this_property": ["r²SCAN DFPT Γ-point phonons, permittivity and Born charges with their ground state (10 atoms, 81 k-points, further k-points of its own for the field's response): 14 s on 16 vCPUs (AMD EPYC).", "r²SCAN DFPT Γ-point phonons with their ground state (10 atoms, 320 k-points): 25 s on 16 vCPUs (AMD EPYC).", "r²SCAN DFPT Raman tensors and χ⁽²⁾ with their ground state (10 atoms, 3×3×3 k-mesh, 4×4×4 k-mesh for the density and further k-points of its own for the field's response): 76 s on 16 vCPUs (Intel Xeon).", "Together these used 31 vCPU-minutes."]}}